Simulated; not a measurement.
{"formula": "KLuBeSe3", "space_group": "Cmcm", "property": "electric field gradients and quadrupole couplings", "method": {"name": "r²SCAN+rVV10", "program": "dft", "known_error": "In our tests on 74 crystals, 83 quadrupole couplings of various elements lay typically 10% from the measured ones, and within 25% four times in five, though small ones can be far off."}, "notes": ["The gradients are for atoms at rest. Vzz is the tensor's principal value of largest size. A coupling is the size of eQVzz/h, for the isotope's tabulated quadrupole moment Q (Stone, IAEA, INDC(NDS)-0833, 2021). A site's number counts its element's sites in the structure's order.", "Spin–orbit coupling is left out, which can move the gradients at and beside Lu. In our tests it moved some heavy elements' by next to nothing, and Bi's in Bi₂Se₃ by over half.", "The remaining notes are on the crystal's structure and ground state.", "The gap in r²SCAN+rVV10 is typically 20 to 30% too narrow, by our tests."], "structure": {"cell": {"a": 3.933, "b": 14.36, "c": 10.554}, "sites": [["K", "4c", 0, 0.2582, 0.25], ["Lu", "4a", 0, 0, 0], ["Be", "4c", 0, 0.5403, 0.25], ["Se", "4c", 0, 0.9423, 0.25], ["Se", "8f", 0, 0.375, 0.5736]], "relaxed_in": "r²SCAN+rVV10", "starting_structure": "a calculated one from the Open Quantum Materials Database"}, "values": {"sites": {"K": {"Vzz_1e21_V_per_m2": -0.5, "asymmetry": 0.22, "Vzz_axis": "along b", "isotope": "39K", "quadrupole_coupling_size_MHz": 0.731, "highest_NQR_line_MHz": 0.369}, "Lu": {"Vzz_1e21_V_per_m2": 9.22, "asymmetry": 0.19, "isotope": "175Lu", "quadrupole_coupling_size_MHz": 778, "highest_NQR_line_MHz": 166}, "Be": {"Vzz_1e21_V_per_m2": -0.34, "asymmetry": 0.57, "isotope": "9Be", "quadrupole_coupling_size_MHz": 0.433, "highest_NQR_line_MHz": 0.228}, "Se1": {"Vzz_1e21_V_per_m2": 10.8, "asymmetry": 0.3}, "Se2": {"Vzz_1e21_V_per_m2": 10.8, "asymmetry": 0.15}}}, "ground_state": {"method": "r²SCAN+rVV10", "program": "dft", "energy_above_hull_meV_per_atom": 39, "magnetic_order": "none"}, "run_times": {"this_property": ["r²SCAN+rVV10 single point with electric field gradients (12 atoms, 144 k-points): 35 s on 4 vCPUs (Intel Xeon)."]}}